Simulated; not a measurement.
{"material": "ZrSiTe", "space_group": "P4/nmm (129)", "method": "Plane-wave PAW DFT in our DFT code, on a perfect, fully ordered crystal, which may really be disordered, or stable only at another pressure or temperature. The main method, r²SCAN, relaxed it at 0 K within its space group, and searched its primitive cell for a lower electronic or magnetic state. Its Fermi surface is in r²SCAN, PBEsol, LAK (the meta-GGA of Lebeda, Aschebrock and Kümmel), HSE06 and r²SCAN with spin–orbit coupling, all from that structure and any moments, with no further search. Spin–orbit coupling is left out unless it's named. The interpolated bands were cut into sheets at a row of energies, for a thermal mean at 295 K, and Chambers's formula was summed over the electrons' semiclassical orbits on them, without magnetic breakdown. Except in any section on phonons, the scattering isn't calculated. Every state is assumed to have either the same mean free path λ or the same relaxation time, whose size then cancels from the weak-field Hall coefficient.", "definitions": "The Hall tensor R is that of E = (R B) × J, and is negative for electrons. Its mean is a third of its trace. The Hall density is 1/|eR|, from that mean, and counts the carriers only for a single round pocket. ρλ is the resistivity times an equal path, and its mean is that of the mean conductivity. The Hall mobility is the size of the mean R over the mean resistivity, so in an anisotropic metal it mixes directions. It's left out where the anisotropy is extreme, or puts it above the mobility for every choice of axes. The ballistic conductance is per area of the named plane. x lies along a, y in the plane of a and b, and z at right angles to both.", "tests": "Our tests, as shares of a Hall tensor's largest component (or of 0.5e-10 m³/C, if that is more), for assumed scattering: in the main method, finer meshes and sheets moved about 4,000 metals' tensors at 0 K by a median 0.3%, about one in 100 by over 10%, and the worst by 56%. Our own sum over the triangles stands in for the orbits where the usual sheets failed, where ρλ differs over tenfold between directions, or where the tensors at 0 and 295 K lie very far apart. In PBEsol, VASP with BoltzTraP2 repeated 131 cells of up to 8 atoms within a median 2.5% for equal paths and 5% for equal times, though a tenth were over about 20% off, and the worst 73%. The finer settings moved the mean transverse magnetoresistance at 100 T nm by a median 0.3% of itself and up to 20%, where it's over 0.001%. HSE06's k-mesh is twice as coarse as the others', and neither it nor the phonons' meshes were tested.", "lab_check": "Our Hall coefficients missed their lab check, which was fixed beforehand for equal paths. In 15 nonmagnetic compounds at room temperature, two of them silicides and none an aluminide, the main method's differed from the measured ones by a median 59%, with one sign wrong, and 5 of 14 elements' signs were wrong too. For equal times the compounds' differed by 57%, with no sign wrong. With the phonons' own scattering they differed by 39%, with no sign wrong, in the 14 that gave a value. Most of the measurements are of films or were read off figures, and three doubtful ones were left out. Other studies of three of our worst misses, which we looked for only afterwards, differ from those used by up to tenfold and lie nearer to ours, so these figures may overstate our errors up to twofold.", "doubts": ["Dispersion may matter to its structure, and was left out, so any weakly bound layers or chains may lie too far apart.", "Some of these results are doubtful; see the notes after them."], "with_the_phonons'_scattering": "Its phonons weren't calculated, so its stability is unchecked too.", "Hall_coefficient_at_295_K_for_assumed_scattering_1e-10_m3_C": {"r²SCAN": {"equal_mean_free_paths": {"field along a": -13.8, "field along c": 1.1, "mean": -8.8}, "equal_relaxation_times": {"field along a": -6.0, "field along c": 1.07, "mean": -3.65}}, "PBEsol": {"equal_mean_free_paths": {"field along a": -14.2, "field along c": 1.34, "mean": -9.03}, "equal_relaxation_times": {"field along a": -7.54, "field along c": 1.87, "mean": -4.4}}, "LAK": {"equal_mean_free_paths": {"field along a": -13.8, "field along c": 1.07, "mean": -8.82}, "equal_relaxation_times": {"field along a": -5.53, "field along c": 0.936, "mean": -3.38}}, "HSE06": {"equal_mean_free_paths": {"field along a": -14.4, "field along c": 1.12, "mean": -9.23}, "equal_relaxation_times": {"field along a": -5.71, "field along c": 1.1, "mean": -3.44}}, "r²SCAN with spin–orbit coupling": {"equal_mean_free_paths": {"field along a": -14.6, "field along c": 1.19, "mean": -9.34}, "equal_relaxation_times": {"field along a": -7.45, "field along c": 1.05, "mean": -4.62}}}, "its_mean_for_equal_paths": {"sign": "All 5 methods with a value have it negative, though they share that assumption.", "range_across_methods_1e-10_m3_C": 0.54, "as_percent_of_their_mean_size": 6.0}, "from_that_mean": {"r²SCAN": {"sign": "as of electrons", "Hall_density_1e22_per_cm3": 0.709, "Hall_density_per_atom": 0.165, "Hall_mobility_for_each_nm_of_path_cm2_V_s": 3.02}, "PBEsol": {"sign": "as of electrons", "Hall_density_1e22_per_cm3": 0.691, "Hall_density_per_atom": 0.16, "Hall_mobility_for_each_nm_of_path_cm2_V_s": 3.11}, "LAK": {"sign": "as of electrons", "Hall_density_1e22_per_cm3": 0.708, "Hall_density_per_atom": 0.164, "Hall_mobility_for_each_nm_of_path_cm2_V_s": 3.03}, "HSE06": {"sign": "as of electrons", "Hall_density_1e22_per_cm3": 0.676, "Hall_density_per_atom": 0.157, "Hall_mobility_for_each_nm_of_path_cm2_V_s": 3.12}, "r²SCAN with spin–orbit coupling": {"sign": "as of electrons", "Hall_density_1e22_per_cm3": 0.668, "Hall_density_per_atom": 0.155, "Hall_mobility_for_each_nm_of_path_cm2_V_s": 3.16}}, "by_band_in_r²SCAN_for_equal_paths": {"about": "The bands near the Fermi level, upwards in energy, but for those with next to no part. Two that a screw axis sticks together on a face of the zone count as one.", "bands": [{"percent_of_the_conductivity": 47.3, "part_of_the_mean_Hall_coefficient_1e-10_m3_C": 9.67}, {"percent_of_the_conductivity": 52.7, "part_of_the_mean_Hall_coefficient_1e-10_m3_C": -18.5}]}, "magnetoresistance": {"about": "The rise of the resistivity in a field, in % and to no finer than 0.001, for equal paths. It depends only on the field times the path. A mean is over fields and currents along x, y and z. These values have no lab check.", "transverse_mean": {"r²SCAN": {"100 T nm": 3.3, "1000 T nm": 100.0}, "PBEsol": {"100 T nm": 2.8, "1000 T nm": 100.0}, "LAK": {"100 T nm": 3.4, "1000 T nm": 110.0}, "HSE06": {"100 T nm": 3.4, "1000 T nm": 110.0}, "r²SCAN with spin–orbit coupling": {"100 T nm": 3.2, "1000 T nm": 100.0}}, "longitudinal_mean": {"r²SCAN": {"100 T nm": 2.7, "1000 T nm": 59.0}, "PBEsol": {"100 T nm": 2.4, "1000 T nm": 60.0}, "LAK": {"100 T nm": 2.7, "1000 T nm": 58.0}, "HSE06": {"100 T nm": 2.8, "1000 T nm": 58.0}, "r²SCAN with spin–orbit coupling": {"100 T nm": 2.5, "1000 T nm": 57.0}}, "in_r²SCAN_at_100_T_nm": {"field along x": {"current along x": 0.92, "current along y": 1.2, "current along z": 5.0}, "field along y": {"current along x": 1.2, "current along y": 0.92, "current along z": 5.0}, "field along z": {"current along x": 3.6, "current along y": 3.6, "current along z": 6.2}}}, "Fermi_surface": {"r²SCAN": {"rho_lambda_1e-16_ohm_m2": {"along a": 20.5, "along c": 181.0, "mean": 29.1}, "mean_speed_1e5_m_s": 7.25, "ballistic_conductance_1e15_S_m2": {"(001)": 0.0745, "(100)": 0.324, "(110)": 0.305, "(101)": 0.308, "(111)": 0.296}}, "PBEsol": {"rho_lambda_1e-16_ohm_m2": {"along a": 20.6, "along c": 153.0, "mean": 29.0}, "mean_speed_1e5_m_s": 6.58, "ballistic_conductance_1e15_S_m2": {"(001)": 0.083, "(100)": 0.323, "(110)": 0.305, "(101)": 0.307, "(111)": 0.296}}, "LAK": {"rho_lambda_1e-16_ohm_m2": {"along a": 20.5, "along c": 186.0, "mean": 29.1}, "mean_speed_1e5_m_s": 7.44, "ballistic_conductance_1e15_S_m2": {"(001)": 0.0729, "(100)": 0.325, "(110)": 0.305, "(101)": 0.308, "(111)": 0.296}}, "HSE06": {"rho_lambda_1e-16_ohm_m2": {"along a": 20.8, "along c": 188.0, "mean": 29.6}, "mean_speed_1e5_m_s": 8.17, "ballistic_conductance_1e15_S_m2": {"(001)": 0.0716, "(100)": 0.32, "(110)": 0.301, "(101)": 0.304, "(111)": 0.292}}, "r²SCAN with spin–orbit coupling": {"rho_lambda_1e-16_ohm_m2": {"along a": 20.8, "along c": 187.0, "mean": 29.6}, "mean_speed_1e5_m_s": 7.08, "ballistic_conductance_1e15_S_m2": {"(001)": 0.0732, "(100)": 0.318, "(110)": 0.302, "(101)": 0.302, "(111)": 0.293}}}, "at_0_K": {"Hall_coefficient_1e-10_m3_C": {"r²SCAN": {"equal_mean_free_paths": {"field along a": -14.1, "field along c": 1.15, "mean": -9.05}, "equal_relaxation_times": {"field along a": -6.47, "field along c": 1.09, "mean": -3.95}}}, "largest_change_of_a_component_with_finer_meshes_and_sheets_in_r²SCAN": {"equal_mean_free_paths": {"1e-10_m3_C": 0.021, "percent_of_the_largest_component": 0.1}, "equal_relaxation_times": {"1e-10_m3_C": 0.004, "percent_of_the_largest_component": 0.1}}}, "copper_calculated_likewise": {"Hall_coefficient_at_295_K_1e-10_m3_C": {"with_the_phonons'_scattering": {"r²SCAN": -0.399, "PBEsol": -0.389, "RPBE": -0.477}, "equal_mean_free_paths": {"r²SCAN": -0.357, "PBEsol": -0.358, "LAK": -0.35, "HSE06": -0.375}, "equal_relaxation_times": {"r²SCAN": -0.452, "PBEsol": -0.453, "LAK": -0.444, "HSE06": -0.472}}, "transverse_magnetoresistance_at_100_T_nm_percent": {"r²SCAN": 0.027, "PBEsol": 0.027, "LAK": 0.027, "HSE06": 0.028}}, "structure_in_r²SCAN": {"conventional_cell": {"lengths_A": [3.6852, 3.6852, 10.2605], "angles_deg": [90.0, 90.0, 90.0]}, "primitive_vectors_A": [[3.6852, 0.0, 0.0], [0.0, 3.6852, 0.0], [0.0, 0.0, 10.2605]], "fractional_sites": [["Zr", 0.5, 0.0, 0.2079], ["Zr", 0.0, 0.5, 0.7921], ["Si", 0.0, 0.0, 0.0], ["Si", 0.5, 0.5, 0.0], ["Te", 0.5, 0.0, 0.6587], ["Te", 0.0, 0.5, 0.3413]]}, "notes_on_the_results": {"doubts": ["In r²SCAN its ρλ differs 8.8-fold between directions, so a polycrystal's Hall coefficient can lie far from this mean."]}, "run_times": ["r²SCAN relaxation of the crystal, with a search for lower electronic states, in our DFT code (6 atoms): 161 s on 32 vCPUs (Intel Xeon).", "r²SCAN Fermi sheets at 295 K, with their orbits in a magnetic field, in our DFT code (6 atoms): 104 s on 16 vCPUs (AMD EPYC).", "r²SCAN Fermi sheets at 0 K, with their orbits in a magnetic field, in our DFT code, 2 runs (6 atoms): 21 to 36 s each on 16 vCPUs (AMD EPYC, Intel Xeon).", "PBEsol Fermi sheets at 295 K, with their orbits in a magnetic field, in our DFT code (6 atoms): 176 s on 16 vCPUs (Intel Xeon).", "LAK Fermi sheets at 295 K, with their orbits in a magnetic field, in our DFT code (6 atoms): 110 s on 16 vCPUs (Intel Xeon).", "HSE06 Fermi sheets at 295 K, with their orbits in a magnetic field, in our DFT code (6 atoms): 239 s on 16 vCPUs (Intel Xeon).", "r²SCAN with spin–orbit coupling Fermi sheets at 295 K, with their orbits in a magnetic field, in our DFT code (6 atoms): 151 s on 16 vCPUs (Intel Xeon)."]}